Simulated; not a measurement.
{"series": "On MgCl₂(10-14), one Mg atom takes one CH₃COO after another", "what_changes": "their number", "about": "These values are gathered from the members' own records, and the series may have further members that aren't given here. A pair of members is compared in the methods that have both. The methods disagree on it if two put it in opposite orders, each by more than any stated margin, and it's otherwise too close to tell if one is within that margin. Signs are counted likewise. A percentage is null where the mean size is within the margin. Agreement between methods doesn't show that they're right.", "quantities": [{"quantity": "the energy to take up the last ligand from its acid, in eV", "methods_and_checks": ["A model of a step in thermal atomic layer etching. Materials and reagents are varied systematically, so this pair needn't be a known or workable etch. Each value is the energy of its equation's right side less the left, so a large positive one is a very unfavourable step. What isn't in square brackets is a gas. Each gas is the one written molecule, though some would condense or form dimers, as those of Al and Ga do strongly. Plane-wave PAW DFT, with no zero-point terms. Learned potentials proposed the structures, r²SCAN+rVV10 converged them, and any other method is a single point on those. RPBE has no dispersion term, so can put a state that dispersion binds, as it does a large adsorbed molecule, far too high. This sort missed our check against the temperatures at which chlorosilanes and TiCl₄ begin to etch fluoride powders, which tests only an order. Over 17 cases, the energy of an atom's whole removal from one flat face in r²SCAN+rVV10 put 28 of 38 like pairs (74%) in the measured order, where the mark was 75% and chance gives 50%. Those cases rest on seven slabs, and no other ligand or sort of surface was tested. With two or more ligands on the atom, one search alone can miss a far lower form. "], "members": [{"member": "1", "note": "[surface] + CH₃COOH → [Mg with 1 CH₃COO] + HCl.", "r²SCAN+rVV10": -0.26, "HSE06-D3(BJ)": -0.16, "rev-vdW-DF2": -0.19, "ωB97M-V": -0.27}, {"member": "2", "note": "[Mg with 1 CH₃COO] + CH₃COOH → [Mg with 2 CH₃COO] + HCl.", "r²SCAN+rVV10": -0.18, "HSE06-D3(BJ)": -0.03, "rev-vdW-DF2": -0.13, "RPBE": 0.35, "ωB97M-V": -0.21}]}, {"quantity": "the energy for the atom to leave with its ligands, in eV", "methods_and_checks": ["A model of a step in thermal atomic layer etching. Materials and reagents are varied systematically, so this pair needn't be a known or workable etch. Each value is the energy of its equation's right side less the left, so a large positive one is a very unfavourable step. What isn't in square brackets is a gas. Each gas is the one written molecule, though some would condense or form dimers, as those of Al and Ga do strongly. Plane-wave PAW DFT, with no zero-point terms. Learned potentials proposed the structures, r²SCAN+rVV10 converged them, and any other method is a single point on those. RPBE has no dispersion term, so can put a state that dispersion binds, as it does a large adsorbed molecule, far too high. This sort missed our check against the temperatures at which chlorosilanes and TiCl₄ begin to etch fluoride powders, which tests only an order. Over 17 cases, the energy of an atom's whole removal from one flat face in r²SCAN+rVV10 put 28 of 38 like pairs (74%) in the measured order, where the mark was 75% and chance gives 50%. Those cases rest on seven slabs, and no other ligand or sort of surface was tested. With two or more ligands on the atom, one search alone can miss a far lower form. "], "members": [{"member": "1", "note": "[Mg with 1 CH₃COO] → [vacancy] + MgCl(CH₃COO).", "r²SCAN+rVV10": 3.36, "HSE06-D3(BJ)": 3.41, "rev-vdW-DF2": 3.0, "RPBE": 1.53, "ωB97M-V": 3.41}, {"member": "2", "note": "[Mg with 2 CH₃COO] → [vacancy] + Mg(CH₃COO)₂.", "r²SCAN+rVV10": 3.3, "HSE06-D3(BJ)": 3.25, "rev-vdW-DF2": 2.9, "RPBE": 1.06, "ωB97M-V": 3.41}], "agreement": {"margin": 0.03, "all methods but RPBE": {"on_each_member's_sign": {"agree": 2, "disagree": 0}, "on_each_pair's_order": {"agree": 0, "disagree": 0, "too_close_to_tell": 1}}, "all methods": {"on_each_member's_sign": {"agree": 2, "disagree": 0}, "on_each_pair's_order": {"agree": 0, "disagree": 0, "too_close_to_tell": 1}}, "HSE06-D3(BJ) against r²SCAN+rVV10": {"on_each_member's_sign": {"agree": 2, "disagree": 0}, "on_each_pair's_order": {"agree": 1, "disagree": 0}, "mean_difference": 0.0, "mean_absolute_difference_as_percent_of_the_mean_size": 1.5, "mean_absolute_difference_in_changes_between_members_as_percent_of_their_mean_size": 166.7}, "rev-vdW-DF2 against r²SCAN+rVV10": {"on_each_member's_sign": {"agree": 2, "disagree": 0}, "on_each_pair's_order": {"agree": 1, "disagree": 0}, "mean_difference": -0.38, "mean_absolute_difference_as_percent_of_the_mean_size": 11.4, "mean_absolute_difference_in_changes_between_members_as_percent_of_their_mean_size": 66.7}, "ωB97M-V against r²SCAN+rVV10": {"on_each_member's_sign": {"agree": 2, "disagree": 0}, "on_each_pair's_order": {"agree": 0, "disagree": 0, "too_close_to_tell": 1}, "mean_difference": 0.08, "mean_absolute_difference_as_percent_of_the_mean_size": 2.4, "mean_absolute_difference_in_changes_between_members_as_percent_of_their_mean_size": 100.0}, "RPBE against r²SCAN+rVV10": {"on_each_member's_sign": {"agree": 2, "disagree": 0}, "on_each_pair's_order": {"agree": 1, "disagree": 0}, "mean_difference": -2.03, "mean_absolute_difference_as_percent_of_the_mean_size": 61.1, "mean_absolute_difference_in_changes_between_members_as_percent_of_their_mean_size": 683.3}}}, {"quantity": "the energy of the whole removal from this site, in eV", "methods_and_checks": ["A model of a step in thermal atomic layer etching. Materials and reagents are varied systematically, so this pair needn't be a known or workable etch. Each value is the energy of its equation's right side less the left, so a large positive one is a very unfavourable step. What isn't in square brackets is a gas. Each gas is the one written molecule, though some would condense or form dimers, as those of Al and Ga do strongly. Plane-wave PAW DFT, with no zero-point terms. Learned potentials proposed the structures, r²SCAN+rVV10 converged them, and any other method is a single point on those. RPBE has no dispersion term, so can put a state that dispersion binds, as it does a large adsorbed molecule, far too high. This sort missed our check against the temperatures at which chlorosilanes and TiCl₄ begin to etch fluoride powders, which tests only an order. Over 17 cases, the energy of an atom's whole removal from one flat face in r²SCAN+rVV10 put 28 of 38 like pairs (74%) in the measured order, where the mark was 75% and chance gives 50%. Those cases rest on seven slabs, and no other ligand or sort of surface was tested. With two or more ligands on the atom, one search alone can miss a far lower form. "], "members": [{"member": "1", "note": "[surface] + CH₃COOH → [vacancy] + MgCl(CH₃COO) + HCl.", "r²SCAN+rVV10": 3.11, "HSE06-D3(BJ)": 3.25, "rev-vdW-DF2": 2.8, "RPBE": 1.81, "ωB97M-V": 3.14}, {"member": "2", "note": "[surface] + 2 CH₃COOH → [vacancy] + Mg(CH₃COO)₂ + 2 HCl.", "r²SCAN+rVV10": 2.87, "HSE06-D3(BJ)": 3.06, "rev-vdW-DF2": 2.58, "RPBE": 1.68, "ωB97M-V": 2.92}], "agreement": {"margin": 0.03, "all methods but RPBE": {"on_each_member's_sign": {"agree": 2, "disagree": 0}, "on_each_pair's_order": {"agree": 1, "disagree": 0}}, "all methods": {"on_each_member's_sign": {"agree": 2, "disagree": 0}, "on_each_pair's_order": {"agree": 1, "disagree": 0}}, "HSE06-D3(BJ) against r²SCAN+rVV10": {"on_each_member's_sign": {"agree": 2, "disagree": 0}, "on_each_pair's_order": {"agree": 1, "disagree": 0}, "mean_difference": 0.165, "mean_absolute_difference_as_percent_of_the_mean_size": 5.5, "mean_absolute_difference_in_changes_between_members_as_percent_of_their_mean_size": 20.8}, "rev-vdW-DF2 against r²SCAN+rVV10": {"on_each_member's_sign": {"agree": 2, "disagree": 0}, "on_each_pair's_order": {"agree": 1, "disagree": 0}, "mean_difference": -0.3, "mean_absolute_difference_as_percent_of_the_mean_size": 10.0, "mean_absolute_difference_in_changes_between_members_as_percent_of_their_mean_size": 8.3}, "ωB97M-V against r²SCAN+rVV10": {"on_each_member's_sign": {"agree": 2, "disagree": 0}, "on_each_pair's_order": {"agree": 1, "disagree": 0}, "mean_difference": 0.04, "mean_absolute_difference_as_percent_of_the_mean_size": 1.3, "mean_absolute_difference_in_changes_between_members_as_percent_of_their_mean_size": 8.3}, "RPBE against r²SCAN+rVV10": {"on_each_member's_sign": {"agree": 2, "disagree": 0}, "on_each_pair's_order": {"agree": 1, "disagree": 0}, "mean_difference": -1.25, "mean_absolute_difference_as_percent_of_the_mean_size": 41.6, "mean_absolute_difference_in_changes_between_members_as_percent_of_their_mean_size": 45.8}}}, {"quantity": "the energy of the whole removal from the bulk crystal, in eV", "methods_and_checks": ["A model of a step in thermal atomic layer etching. Materials and reagents are varied systematically, so this pair needn't be a known or workable etch. Each value is the energy of its equation's right side less the left, so a large positive one is a very unfavourable step. What isn't in square brackets is a gas. Each gas is the one written molecule, though some would condense or form dimers, as those of Al and Ga do strongly. Plane-wave PAW DFT, with no zero-point terms. Learned potentials proposed the structures, r²SCAN+rVV10 converged them, and any other method is a single point on those. RPBE has no dispersion term, so can put a state that dispersion binds, as it does a large adsorbed molecule, far too high. This sort missed our check against the temperatures at which chlorosilanes and TiCl₄ begin to etch fluoride powders, which tests only an order. Over 17 cases, the energy of an atom's whole removal from one flat face in r²SCAN+rVV10 put 28 of 38 like pairs (74%) in the measured order, where the mark was 75% and chance gives 50%. Those cases rest on seven slabs, and no other ligand or sort of surface was tested. With two or more ligands on the atom, one search alone can miss a far lower form. "], "members": [{"member": "1", "note": "[Mg's share of the crystal] + CH₃COOH → MgCl(CH₃COO) + HCl.", "r²SCAN+rVV10": 2.43, "HSE06-D3(BJ)": 2.55, "rev-vdW-DF2": 2.15, "RPBE": 1.36, "ωB97M-V": 2.45}, {"member": "2", "note": "[Mg's share of the crystal] + 2 CH₃COOH → Mg(CH₃COO)₂ + 2 HCl.", "r²SCAN+rVV10": 2.19, "HSE06-D3(BJ)": 2.36, "rev-vdW-DF2": 1.93, "RPBE": 1.23, "ωB97M-V": 2.23}], "agreement": {"margin": 0.03, "all methods but RPBE": {"on_each_member's_sign": {"agree": 2, "disagree": 0}, "on_each_pair's_order": {"agree": 1, "disagree": 0}}, "all methods": {"on_each_member's_sign": {"agree": 2, "disagree": 0}, "on_each_pair's_order": {"agree": 1, "disagree": 0}}, "HSE06-D3(BJ) against r²SCAN+rVV10": {"on_each_member's_sign": {"agree": 2, "disagree": 0}, "on_each_pair's_order": {"agree": 1, "disagree": 0}, "mean_difference": 0.145, "mean_absolute_difference_as_percent_of_the_mean_size": 6.3, "mean_absolute_difference_in_changes_between_members_as_percent_of_their_mean_size": 20.8}, "rev-vdW-DF2 against r²SCAN+rVV10": {"on_each_member's_sign": {"agree": 2, "disagree": 0}, "on_each_pair's_order": {"agree": 1, "disagree": 0}, "mean_difference": -0.27, "mean_absolute_difference_as_percent_of_the_mean_size": 11.7, "mean_absolute_difference_in_changes_between_members_as_percent_of_their_mean_size": 8.3}, "ωB97M-V against r²SCAN+rVV10": {"on_each_member's_sign": {"agree": 2, "disagree": 0}, "on_each_pair's_order": {"agree": 1, "disagree": 0}, "mean_difference": 0.03, "mean_absolute_difference_as_percent_of_the_mean_size": 1.3, "mean_absolute_difference_in_changes_between_members_as_percent_of_their_mean_size": 8.3}, "RPBE against r²SCAN+rVV10": {"on_each_member's_sign": {"agree": 2, "disagree": 0}, "on_each_pair's_order": {"agree": 1, "disagree": 0}, "mean_difference": -1.02, "mean_absolute_difference_as_percent_of_the_mean_size": 43.9, "mean_absolute_difference_in_changes_between_members_as_percent_of_their_mean_size": 45.8}}}]}